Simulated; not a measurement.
{"formula": "MgCd7Te8", "space_group": "F-43m", "property": "doping limits", "method": {"name": "r²SCAN+rVV10 supercells of the charged native defects, at one k-point, corrected for their size, and set against HSE06's band edges", "program": "VASP 6.6.1, with our DFT code for the band edges and the permittivity, and pydefect 0.10.1 for the correction", "known_error": "Where two crystals' limits differed by 0.75 eV or more, the one with the lower value had reached the higher measured carrier density in 26 of 26 p-type pairs, mostly against three oxides, and 36 of 47 n-type ones, and in wide gaps the limits can be too hopeful by 0.7 eV or more."}, "notes": ["The limits are from vacancies of Mg, Cd and Te; interstitial Mg, Cd and Te; the antisites Te on Mg, Te on Cd, Mg on Te and Cd on Te. Net charges are in brackets, with any spin. With its electrons paired, each is taken at its usual charges, or, if it has none, at growing charges of both signs, up to one that is too great for it, and beyond 4 only as far as its ions' full charges lead. Unpaired electrons are tried where one of those states has a level for them. A listed state needn't be the defect's stable one anywhere in the gap, and at a high charge may include carriers that the host traps beside it. The supercell has 64 atoms, and its images lie 13.0 Å apart. There, at one mean-value k-point, away from Γ, VASP relaxed 70 defect structures with PBEsol, and then, with r²SCAN+rVV10, each defect's best at each charge that it held. A relaxation stops, often at its first step in the second functional, once it is predicted to gain under 4 meV more in the first or 8 meV in the second, and that gain is counted. One that runs out of steps may have up to 50 meV left. The size correction (after Kumagai and Oba) uses a static permittivity of 9.9.", "A limit is the Fermi level at which the first of these native defects costs nothing, and says nothing of whether a dopant dissolves or is shallow.", "The remaining notes are on the crystal's structure and ground state.", "The gap in r²SCAN+rVV10 is typically 20 to 30% too narrow, by our tests.", "With spin–orbit coupling a gap in r²SCAN+rVV10 is usually too narrow, so it needn't be nearer the real one than the gap without."], "caution": "Some of these results are doubtful; see the notes after them.", "structure": {"cell": {"a": 13.013}, "sites": [["Mg", "4a", 0, 0, 0], ["Cd", "4b", 0.5, 0.5, 0.5], ["Cd", "24g", 0.0007, 0.25, 0.25], ["Te", "16e", 0.1236, 0.1236, 0.1236], ["Te", "16e", 0.625, 0.625, 0.625]], "relaxed_in": "r²SCAN+rVV10", "starting_structure": "an ordered model of a disordered alloy, made by putting other elements into a structure from the Materials Project or the Crystallography Open Database and relaxing it with the learned potential PET-OMat"}, "values": {"host_band_gap_eV": 1.76, "p_type_limit_above_valence_band_eV": -0.04, "n_type_limit_below_conduction_band_eV": -0.19, "growth_for_these_limits": "the best for each doping"}, "ground_state": {"method": "r²SCAN+rVV10", "program": "our DFT code", "energy_above_hull_meV_per_atom": 1, "magnetic_order": "none"}, "notes_on_the_results": {"notes": ["Aligned by the mean electrostatic potential, HSE06's valence-band top lies 0.23 eV below r²SCAN+rVV10's, and its conduction-band bottom 0.17 eV above r²SCAN+rVV10's, whose gap is 1.36 eV with the supercell's settings. These values leave out spin–orbit coupling, which narrows the ground state's gap by 0.26 eV. The chemical potentials are bounded by the crystal's competing phases, calculated in our DFT code with r²SCAN+rVV10 at 0 K. Any lower form of its own formula is ignored. These energies put the crystal 1 meV per atom above its competing phases of other formulas, which is within the functional's error, so it is taken as level with them, which narrows the chemical potentials' range or fixes them.", "p-type limit: −0.04 eV, counted from the valence-band top into the gap, and so inside the band. Only with the Fermi level there would interstitial Mg (2+) cost nothing. By HSE06's edges that is too near the edge to tell whether p-type doping is hindered. This is with chemical potentials, counted from the elements at 0 K, of −1.97 eV for Mg, −0.95 eV for Cd and −0.09 eV for Te, in equilibrium with solid CdTe from the Materials Project, solid MgTe from the Materials Project and solid MgTe₂ from the Materials Project.", "In that growth, with the Fermi level at the valence-band top, the formation energies, in the order in which the donors would pin it, are 0.07 eV for interstitial Mg (2+), 0.26 eV for interstitial Cd (2+), 0.83 eV for Te on Cd (2+), 0.89 eV for Te on Mg (2+), 1.05 eV for the Te vacancy (2+), 2.71 eV for Mg on Te (4+), 2.90 eV for Mg on Te (3+, spin 1/2), 1.02 eV for Te on Cd (+, spin 1/2), 1.05 eV for Te on Mg (+, spin 1/2), 2.12 eV for Cd on Te (2+), 2.90 eV for Mg on Te (2+), 1.62 eV for interstitial Cd (+, spin 1/2) and 3.18 eV for Cd on Te (+, spin 1/2). Interstitial Mg (2+) has 4 Te at 2.81 to 2.83 Å and 6 Cd at 3.36 to 3.42 Å.", "n-type limit: −0.19 eV, counted from the conduction-band bottom into the gap, and so inside the band. Only with the Fermi level there would the Mg vacancy (2−) cost nothing. By HSE06's edges that is too near the edge to tell whether n-type doping is hindered. This is with chemical potentials, counted from the elements at 0 K, of −1.03 eV for Mg, 0.00 eV for Cd and −1.03 eV for Te, in equilibrium with elemental Cd, solid CdTe from the Materials Project and solid MgTe from the Materials Project.", "In that growth, with the Fermi level at the conduction-band bottom, the formation energies, in the order in which the acceptors would pin it, are 0.37 eV for the Mg vacancy (2−), 0.39 eV for the Cd vacancy (2−), 1.50 eV for the Te vacancy (2−), 3.85 eV for Cd on Te (4−), 3.28 eV for Cd on Te (3−, spin 1/2), 2.32 eV for Cd on Te (2−), 4.10 eV for Mg on Te (3−, spin 1/2), 5.60 eV for Mg on Te (4−), 3.24 eV for Mg on Te (2−), 1.70 eV for the Te vacancy (−, spin 1/2), 1.73 eV for the Mg vacancy (−, spin 1/2), 1.73 eV for the Cd vacancy (−, spin 1/2), 4.03 eV for interstitial Te (2−), 2.33 eV for Cd on Te (−, spin 1/2), 2.81 eV for Mg on Te (−, spin 1/2) and 3.99 eV for interstitial Te (−, spin 1/2). Where a defect costs more at a greater charge, by these energies it never takes that charge with the Fermi level in the gap. Around the Mg vacancy (2−), its 4 nearest Te (at first 2.79 Å away) move about 0.3 Å inwards.", "Te on Mg (4+), Te on Mg (3+), Te on Cd (4+), Te on Cd (3+), Cd on Te (4+) and Cd on Te (3+) are left out, since each doesn't hold that charge here, and takes electrons from the valence band or from distant atoms. Whether a defect holds a charge was tested only in PBEsol or r²SCAN, so a state that is left out might be held with the Fermi level between r²SCAN's band edge and HSE06's. The p-type limit lies beyond r²SCAN's own band edge, so such a state could pin the Fermi level sooner. A hole or an electron in a wide orbital that is made of a band's own states is taken to move with that band's edge from r²SCAN to HSE06. The formation energies above include that change, which is 0.23 eV for the Mg vacancy (−, spin 1/2), 0.23 eV for the Cd vacancy (−, spin 1/2), 0.34 eV for Mg on Te (4−), 0.17 eV for Mg on Te (3−, spin 1/2) and 0.17 eV for Cd on Te (3−, spin 1/2).", "The remaining notes are on the crystal's structure and ground state.", "The ground state's band edges weren't searched for again with spin–orbit coupling, so its gap with that may be too wide."]}, "run_times": {"this_property": ["Our DFT code, r²SCAN single point, 2 runs (16 atoms): 9 s (16 k-points) and 15 s (4×4×4 k-mesh) on 4 vCPUs (AMD EPYC).", "Our DFT code, r²SCAN single point with band energies, 3 runs (16 atoms): from 10 s (16 k-points, bands at 2 k-points) to 31 s (16 k-points, bands at 22 k-points) on 4 vCPUs, summing to 62 s.", "Our DFT code, HSE06 single point (16 atoms, 3×3×3 k-mesh): 90 s on 16 vCPUs (AMD EPYC).", "Our DFT code, r²SCAN DFPT Γ-point phonons, permittivity and Born charges with their ground state (16 atoms, 4×4×4 k-mesh, 4×4×4 k-mesh for the density and further k-points of its own for the field's response): 2.1 min on 16 vCPUs (AMD EPYC).", "pydefect, finite-size charge corrections, 100 runs: 2 to 3 s each on 4 vCPUs, summing to 3.9 min.", "Its runs, timed or not, include those on the perfect crystal, and any on an element, but not those behind its hull of competing phases."]}}